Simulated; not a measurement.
{"formula": "Ti5Rh4Pt", "space_group": "P4/mmm", "property": "magnetic ground state among collinear orders", "method": {"name": "r²SCAN", "program": "dft", "known_error": "On metals with no moment on V to Ni or in an f shell in our tests, it told rightly whether a magnet has a net moment or is an antiferromagnet in 4 of 7, gave moments to 7 of 18 that have no magnetic order, and made weak magnets' moments several times too large. Its competing phases and elements may have used any of our builds. Put on one zero, their energies agreed within 0.13 meV per atom in nine of ten, but about one magnetic run in fifty ended in another state."}, "notes": ["The moments are spins alone, and a site's is that within a sphere whose radius is about 0.4 of its atom's shortest bond.", "A label such as Ti1 counts that element's sites, in the structure's order.", "The values with spin–orbit coupling rest on a further run, with no atom moved and the spins started along c. All the others leave it out.", "r²SCAN can give a metal moments that are too large, or that the real one lacks, and can choose the wrong order."], "caution": "Some of these results are doubtful; see the notes after them.", "structure": {"cell": {"a": 2.919, "c": 17.508}, "sites": [["Ti", "1a", 0, 0, 0], ["Ti", "2g", 0, 0, 0.1966], ["Ti", "2g", 0, 0, 0.3928], ["Rh", "2h", 0.5, 0.5, 0.1035], ["Rh", "2h", 0.5, 0.5, 0.2897], ["Pt", "1d", 0.5, 0.5, 0.5]], "relaxed_in": "r²SCAN", "starting_structure": "a calculated one from the Alexandria database"}, "values": {"magnetic_order": "antiferromagnetic", "kind_of_order_is_decided_in_this_method": false, "net_moment_μB_per_formula_unit": 0.0, "site_moments_μB": {"Ti1": [0.49, -0.49], "Ti2": [0.06, -0.06], "Ti3": [0.54, -0.54]}, "with_spin_orbit": {"sizes_of_spin_moments_μB": {"Ti": {"from": 0.06, "to": 0.55}}}, "without_it_on_the_same_k_points": {"sizes_of_spin_moments_μB": {"Ti": {"from": 0.06, "to": 0.55}}}, "list_of_orders": [{"order": "the ground state's order (spins opposed in none of the Ti1–Ti1 pairs at 2.92 Å, all of the Ti3–Ti3 pairs at 3.75 Å and none of the Ti1–Ti3 pairs at 6.86 Å)", "energy_meV_per_magnetic_atom": -1.4}, {"order": "spins opposed in none of the Ti1–Ti1 pairs at 2.92 Å, all of the Ti3–Ti3 pairs at 3.75 Å and half of the Ti1–Ti3 pairs at 6.86 Å", "energy_meV_per_magnetic_atom": -0.7}, {"order": "parallel spins", "energy_meV_per_magnetic_atom": 0}]}, "ground_state": {"method": "r²SCAN", "program": "dft", "energy_above_hull_meV_per_atom": 30}, "notes_on_the_results": {"notes": ["By their coarse meshes of k-points, the list's energies can be several meV off.", "The magnetic order is undecided, since the lowest states are too close to rank with confidence. One of them has a net moment of 0.5 μB per formula unit, and the values are for another. Spins are parallel out to 2.92 Å, and opposed in all of the Ti3–Ti3 pairs at 3.75 Å and in none of the Ti1–Ti1 pairs at 4.13 Å. The spins form (001) layers 3.8 to 6.9 Å apart, three up and three down.", "This is the lowest state found from 14 collinear starts. The list's distances and energies, per magnetic atom, are from rougher runs with fewer k-points, on the structure relaxed from parallel spins. With the two compared states relaxed and with the full k-points, this state lies 3.2 meV per magnetic atom below parallel spins. The list leaves out further states, from +1.7 up. The atoms that count as magnetic here are 3/5 of the Ti."]}}